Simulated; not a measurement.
{"formula": "TlTbS2", "space_group": "R-3m", "property": "refractive index and optical absorption", "method": {"name": "r²SCAN+rVV10 by independent particles, moved to HSE06's gap, without excitons, local fields, phonons or spin–orbit coupling", "program": "our DFT code"}, "notes": ["If p, d or f levels of Tl form a band edge, spin–orbit coupling mixes them, which can shrink the spread between polarisations. The 4f electrons of Tb are held in the core, so every transition from or to them is missing, and the real crystal can absorb light below these onsets.", "Spin–orbit coupling, which is left out, narrows the band gap by an estimated 0.12 eV, but hardly changes the least direct one.", "The onsets share the error of HSE06's gap. In our tests on six semiconductors with 4f electrons in the core, HSE06's gap was narrower than the measured one, mostly an edge of absorption, by 0.35 eV on average and by up to 0.6.", "Coordinates of k are in the reciprocal axes of the conventional cell.", "The remaining notes are on the crystal's structure and ground state.", "Tb is calculated as trivalent, with its 4f electrons held in the core, so their moment and levels are left out. Its PAW file is pslibrary's, regenerated with an added f projector that was set by agreement with VASP.", "The gap in r²SCAN+rVV10 is typically 20 to 30% too narrow, by our tests.", "With spin–orbit coupling a gap in r²SCAN+rVV10 is usually too narrow, so it needn't be nearer the real one than the gap without.", "The ground state's values with spin–orbit coupling are our DFT code's without it, plus the changes that VASP finds in r²SCAN, since our DFT code can't add it with our PAW files that hold 4f electrons in the core."], "caution": "Some of these results are doubtful; see the notes after them.", "values": {"refractive_index_at_long_wavelengths": 2.58, "electronic_permittivity": 6.68, "refractive_index_at_589_nm": 2.76, "refractive_index_at_589_nm_by_polarisation": {"across c": 2.73, "along c": 2.82}, "birefringence_at_long_wavelengths": 0.072, "birefringence_at_589_nm": 0.09, "abbe_number": null, "onset_of_direct_absorption_at_1_per_μm_eV": 3.21, "onset_above_band_gap_eV": 1.09, "onset_of_direct_absorption_at_10_per_μm_eV": 3.73, "direct_absorption_at_589_nm_per_μm": 0, "efficiency_of_an_ideal_solar_cell_0.5_μm_thick_by_direct_absorption_percent": 1.7}, "structure": {"cell": {"a": 4.006, "c": 22.365}, "sites": [["Tl", "3a", 0, 0, 0], ["Tb", "3b", 0, 0, 0.5], ["S", "6c", 0, 0, 0.2337]], "relaxed_in": "r²SCAN+rVV10", "starting_structure": "a calculated one from the Materials Project"}, "ground_state": {"method": "r²SCAN+rVV10", "program": "our DFT code", "energy_above_hull_meV_per_atom": 0, "magnetic_order_without_4f_moments": "none"}, "notes_on_the_results": {"notes": ["Every transition is moved up by 0.43 eV, which makes the least direct gap 3.17 eV, as in HSE06. The band gap in HSE06 is 2.12 eV, and without phonons nothing is absorbed between the two.", "The transition across r²SCAN+rVV10's least direct gap, at the zone-boundary point k = (0.5, 0, 0.5), is allowed: its Kane energy 2|p|²/m is 1.03 eV, as a mean over polarisations (0.48 across c and 2.1 along c).", "Some polarisation reaches 1 per μm at 3.18 eV, and at 3.29 eV all of them do, a spread of 0.11 eV. By axis, it is first reached at 3.29 eV across c and 3.18 eV along c.", "Up to 10 eV, the mean ε₂, smoothed, has peaks of 15 at 4.6 eV, 3.6 at 8.0 eV and 3.0 at 9.4 eV.", "The mean index rises by 0.1511 from 656 to 486 nm, for an Abbe number of 11.7, which doesn't count, since with phonons the crystal would absorb some of that light across its indirect gap.", "Sunlight (AM1.5G) offers 12.1 mA/cm² above the band gap of 2.12 eV, of which a film 500 nm thick on a mirror, with no reflection at its front, absorbs 1.0 by direct transitions. With only the radiative loss of a perfect absorber with that gap, a film's efficiency would be 1.7%. With so indirect a gap a real film also absorbs with a phonon's help, as silicon does, and could be far more efficient.", "The remaining notes are on the crystal's structure and ground state.", "The ground state's band edges weren't searched for again with spin–orbit coupling, so its gap with that may be too wide."], "on_the_method": {"known_error": "We have no test with 4f electrons held in the core, and in our tests on 54 other crystals with direct gaps over 1.2 eV, it missed the refractive index measured below the gap by 3% on average."}}, "run_times": {"this_property": ["Our DFT code, HSE06 single point with band energies, 2 runs (4 atoms, 100 k-points): 18 s (bands at 1 k-point) and 29 s (bands at 4 k-points) on 16 vCPUs (AMD EPYC).", "Our DFT code, r²SCAN+rVV10 single point with independent-particle optics, 2 runs (4 atoms, 196 k-points): 6 s (1 k-point for the optics, 14 empty bands) and 61 s (25 empty bands) on 4 vCPUs.", "Together these used 17 vCPU-minutes."]}}